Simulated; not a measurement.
{"formula": "SrCr3(BO3)4", "space_group": "R32", "property": "magnetic moments under pressure", "method": {"name": "r²SCAN+U (U = 1 eV on Cr), from cells of slightly less and more volume with the shape and atoms relaxed, at 0 K", "program": "dft", "known_error": "In our tests of r²SCAN on three strongly magnetic metals, the net moment's fall with pressure was within 12% of the measured one in two of them, but three times too small in YFe₂, and in 29 crystals whose d ln m/d ln V was 1 or more, another meta-GGA found no magnetic order in half, and typically differed by a factor of two in the rest."}, "notes": ["The remaining notes are on the crystal's structure and ground state.", "r²SCAN+U can choose the wrong magnetic order, or give one to a crystal that really has none."], "caution": "The crystal's structure or ground state is in some doubt; see the notes after the results.", "values": {"log_moment_slope_with_log_volume": 0.4, "hydrostatic_bulk_modulus_GPa": 165}, "structure": {"cell": {"a": 9.523, "c": 7.535}, "sites": [["Sr", "3a", 0, 0, 0], ["Cr", "9d", 0.5546, 0, 0], ["B", "3b", 0, 0, 0.5], ["B", "9e", 0.4413, 0, 0.5], ["O", "9e", 0.5878, 0, 0.5], ["O", "9e", 0.8543, 0, 0.5], ["O", "18f", 0.0295, 0.2196, 0.1978]], "relaxed_in": "r²SCAN+U (U = 1 eV on Cr)", "starting_structure": "a calculated one from the Alexandria database"}, "ground_state": {"method": "r²SCAN+U", "program": "dft", "energy_above_hull_meV_per_atom": 56, "magnetic_order": "ferromagnetic"}, "notes_on_the_results": {"notes": ["With 2% less and more volume (steps of 0.02 in ln V), and the shape and atoms relaxed, in the same magnetic order, the pressure changes by +3.45 and −3.16 GPa, which is a bulk modulus of 165 GPa. Each 1% of volume changes a by 0.18% and c by 0.64%.", "The integral of the spin density's size, which is 0.44 μB per atom, changes by −0.75% when squeezed and by +0.84% when stretched, so d ln m/d ln V is 0.40. The net moment doesn't change.", "The remaining notes are on the crystal's structure and ground state.", "The ground state's Fermi level lies about 0.3 eV below a gap of about 2.6 eV, with 1 hole between them for every 20 atoms. A functional without exact exchange, or a high symmetry, can spread out a carrier that the real crystal traps.", "The crystal comes out as a metal with its U, which suits insulators: a U favours moments, and an order of charges or orbitals that would open a gap can be missed."]}, "run_times": {"this_property": ["r²SCAN+U relaxation in a fixed cell, 5 runs (20 atoms, 8×8×8 k-mesh, spin-polarised): from 44 s (2 steps) to 83 s (4 steps) on 16 vCPUs, summing to 5.2 min."]}}